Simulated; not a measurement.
{"formula": "NpIr2", "space_group": "Fd-3m", "property": "magnetic ground state among collinear orders", "method": {"name": "r²SCAN", "program": "dft", "known_error": "On compounds of Ce, Yb and the actinides in our tests, it told rightly whether a magnet has a net moment or is an antiferromagnet in 29 of 41, and gave moments to 30 of 43 that have no magnetic order."}, "notes": ["The moments are spins alone, and a site's is that within a sphere whose radius is about 0.4 of its atom's shortest bond.", "The values with spin–orbit coupling rest on a further run, with no atom moved and the spins started along c. All the others leave it out.", "The polarisation is averaged over about 0.1 eV.", "A partly filled 5f shell has several states in r²SCAN, and a calculation can end in one that is up to 0.1 eV per atom above the lowest, with another gap and another ranking of the magnetic orders. In our tests, r²SCAN's volumes for metals with moments on uranium, plutonium or americium ran from 6% too small to 15% too large.", "The moments on neptunium are the spins alone, without the orbital moment, which opposes the spin and is usually as large or larger. The real moments on neptunium, and their order, may be quite different, and in many such metals they vanish.", "DFT can miss strong correlation in the 5f bands of neptunium, so the real states at the Fermi level may be quite different.", "r²SCAN can give a metal moments that are too large, or that the real one lacks, and can choose the wrong order."], "caution": "Some of these results are doubtful; see the notes after them.", "structure": {"origin_choice": 2, "cell": {"a": 7.569}, "sites": [["Np", "8a", 0.125, 0.125, 0.125], ["Ir", "16d", 0.5, 0.5, 0.5]], "relaxed_in": "r²SCAN", "starting_structure": "a measured one from the Crystallography Open Database"}, "values": {"magnetic_order": "ferromagnetic", "kind_of_order_is_decided_in_this_method": true, "net_moment_μB_per_formula_unit": 3.58, "magnetisation_T": 0.77, "site_moments_μB": {"Np": 3.59, "Ir": -0.2}, "spin_polarisation_at_fermi_level_percent": 47, "with_spin_orbit": {"sizes_of_spin_moments_μB": {"Np": 3.32, "Ir": 0.21}, "net_spin_moment_μB_per_formula_unit": 3.26}, "without_it_on_the_same_k_points": {"sizes_of_spin_moments_μB": {"Np": 3.6, "Ir": 0.18}, "net_spin_moment_μB_per_formula_unit": 3.64}, "list_of_orders": [{"order": "parallel spins", "energy_meV_per_magnetic_atom": 0}, {"order": "spins opposed in 1/4 of the Np–Np pairs at 3.28 Å and 7/12 at 6.28 Å", "energy_meV_per_magnetic_atom": 19.0}, {"order": "spins opposed in 1/4 of the Np–Np pairs at 3.28 Å and 3/4 at 6.28 Å", "energy_meV_per_magnetic_atom": 19.5}, {"order": "spins opposed in half of the Np–Np pairs at 3.28 Å and half at 6.28 Å", "energy_meV_per_magnetic_atom": 27}, {"order": "spins opposed in all of the Np–Np pairs at 3.28 Å and all at 6.28 Å", "energy_meV_per_magnetic_atom": 31}]}, "measured": ["The measured magnetic order is antiferromagnetic (quoted by Kim and Stewart, arXiv:1401.0043, 2014).", "A real order can be non-collinear, or repeat over a longer distance than any of the few arrangements that are calculated.", "Measured: ordered moment 0.6 μB (polycrystal, for Np, 237Np Mössbauer hyperfine field).", "Measured: ordered moment 0.6 μB (cubic Laves phase (MgCu2 type), for Np, neutron diffraction or Mössbauer)."], "ground_state": {"method": "r²SCAN", "program": "dft", "energy_above_hull_meV_per_atom": 0}, "notes_on_the_results": {"notes": ["By their coarse meshes of k-points, the list's energies can be several meV off.", "This is the lowest state found from six collinear starts. The list's distances and energies, per Np, are from rougher runs with fewer k-points, on the structure relaxed from parallel spins. With the two compared states relaxed and with the full k-points, the best other state lies 18.4 meV per Np higher. The list leaves out further states, from +34 up."]}}